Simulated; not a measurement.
{"formula": "Ba3Cu2Fe2O5Se2", "space_group": "I4/mmm", "property": "relaxed structure and formation energy", "method": {"name": "r²SCAN", "program": "dft", "known_error": "On oxides and halides in our tests, it missed measured formation enthalpies by 0.07 eV per atom and volumes by 1% on average. Its competing phases and elements may have used any of our builds. Put on one zero, their energies agreed within 0.13 meV per atom in nine of ten, but about one magnetic run in fifty ended in another state."}, "notes": ["A learned potential took the relaxation's first steps, and DFT finished it. No distortion of lower symmetry was looked for, except any that an order of spins or orbitals brings, so the crystal may be unstable against one.", "The hull is built from a list of measured and predicted phases of these elements, in the same method. Most of those were relaxed by a learned potential and then loosely by DFT, which in a few left the potential's cell as it was.", "In our tests the cohesive energies of 22 transition metals missed by 0.4 eV per atom on average, and a compound carries its elements' errors in proportion.", "A label such as Ba1 counts that element's sites, in the structure's order.", "Our list of phases has no other structure of this formula, so none was compared.", "Its gap is called direct or indirect in the zone of the magnetic cell, which is twice as large as the crystal's primitive cell and folds its bands.", "r²SCAN can choose the wrong magnetic order, or give one to a crystal that really has none."], "caution": "Some of these results are doubtful; see the notes after them.", "values": {"formation_energy_eV_per_atom": -1.896, "energy_above_hull_meV_per_atom": 9, "cohesive_energy_eV_per_atom": 4.93, "band_gap_eV": 0.24, "gap_is_direct": false, "least_direct_gap_eV": 0.28, "density_g_per_cm3": 6.4, "volume_Å3_per_atom": 16.47, "magnetic_order": "antiferromagnetic", "kind_of_order_is_decided_in_this_method": true, "net_moment_μB_per_formula_unit": 0.0, "dimensions_of_bonding": 3, "is_polar": false, "nearest_neighbours_Å": {"Fe–O": 1.88, "Cu–Se": 2.49, "Ba–O": 2.69}, "neighbours": {"Ba1": "12 O (4 at 2.85 and 8 at 2.95 Å) [BaO₁₂ cuboctahedron]", "Ba2": "4 O at 2.69 Å and 4 Se at 3.31 Å [BaO₄Se₄ square antiprism]", "Cu": "4 Se at 2.49 Å and 4 Cu at 2.85 Å [CuSe₄ tetrahedron]", "Fe": "5 O (1 at 1.88 and 4 at 2.03 Å) [FeO₅ square pyramid]", "O1 and O2": "2 Fe at 1.88 to 2.03 Å (164 to 180° apart) and 4 Ba at 2.69 to 2.95 Å", "Se": "4 Cu at 2.49 Å and 4 Ba at 3.31 Å"}, "shortest_distances_of_other_pairs_Å": {"Ba–Fe": 3.41, "Ba–Cu": 3.75, "Fe–Fe": 3.76, "Ba–Ba": 3.95}, "lowest_mixture_of_other_formulas": [{"formula": "BaFe2O4", "space_group": "Cmc2_1", "share_of_atoms": 0.5, "formation_energy_eV_per_atom": -2.18, "structure_is_from": "the Materials Project"}, {"formula": "BaSe", "space_group": "Fm-3m", "share_of_atoms": 0.238, "formation_energy_eV_per_atom": -2.389, "structure_is_from": "the Materials Project"}, {"formula": "Cu", "share_of_atoms": 0.143}, {"formula": "BaSeO3", "space_group": "P2_1/m", "share_of_atoms": 0.119, "formation_energy_eV_per_atom": -2.066, "structure_is_from": "the Materials Project"}], "energy_above_that_mixture_meV_per_atom": 9}, "structure": {"cell": {"a": 4.025, "c": 28.463}, "sites": [["Ba", "2a", 0, 0, 0], ["Ba", "4e", 0, 0, 0.1387], ["Cu", "4d", 0, 0.5, 0.25], ["Fe", "4e", 0, 0, 0.434], ["O", "2b", 0, 0, 0.5], ["O", "8g", 0, 0.5, 0.076], ["Se", "4e", 0, 0, 0.3017]], "relaxed_in": "r²SCAN", "before_relaxation": {"source": "a calculated one from the Open Quantum Materials Database", "space_group": "I4/mmm", "cell": {"a": 4.06, "c": 28.223}, "sites": [["Ba", "2a", 0, 0, 0], ["Ba", "4e", 0, 0, 0.1405], ["Cu", "4d", 0, 0.5, 0.25], ["Fe", "4e", 0, 0, 0.432], ["O", "2b", 0, 0, 0.5], ["O", "8g", 0, 0.5, 0.0782], ["Se", "4e", 0, 0, 0.3014]]}}, "notes_on_the_results": {"notes": ["Through its 12 O, Ba1 shares faces with 6 Ba and 8 Fe, and corners with 12 Ba. Through its 4 O and 4 Se, Ba2 shares faces with 5 Ba, edges with 4 Cu and 4 Fe, and corners with 8 Ba and 8 Cu. Through its 4 Se, Cu shares edges with 4 Ba and 4 Cu, and corners with 8 Ba and 4 Cu (Cu–Se–Cu 108°). Through its 5 O, Fe shares faces with 4 Ba, edges with 4 Ba, and corners with 5 Fe (Fe–O–Fe 164 to 180°).", "The formation energy is relative to bcc Ba, fcc Cu, ferromagnetic bcc Fe, O₂ molecules and trigonal Se.", "Without a U, the gap in r²SCAN of a compound with moments on an open d shell can be several times too narrow."]}, "run_times": {"relaxation_and_ground_state": ["The learned potential PET-OMat, first guess at the structure, which DFT may not use (14 atoms): 8 s on 4 vCPUs (Intel Xeon).", "r²SCAN single point, 4 runs (14 atoms, spin-polarised): from 29 s to 52 s (both of those: 81 k-points, light settings) on 4 vCPUs, summing to 2.6 min.", "r²SCAN single point, 3 runs (spin-polarised): from 21 s (14 atoms, 400 k-points) to 32 s (28 atoms, 100 k-points, light settings) on 16 vCPUs (AMD EPYC), summing to 83 s.", "r²SCAN relaxation (14 atoms, 243 k-points, spin-polarised, 7 steps): 1.9 min on 16 vCPUs (AMD EPYC).", "r²SCAN single point, 5 runs (14 atoms, light settings): from 18 s (200 k-points) to 75 s (200 k-points, spin-polarised) on 4 vCPUs, summing to 3.8 min.", "r²SCAN single point, 5 runs (28 atoms, spin-polarised): from 19 s (100 k-points, light settings) to 34 s (80 k-points) on 16 vCPUs (AMD EPYC), summing to 2.5 min.", "r²SCAN relaxation (28 atoms, 80 k-points, spin-polarised, 6 steps): 51 s on 16 vCPUs (AMD EPYC).", "r²SCAN single point with band energies, 2 runs (28 atoms, 80 k-points, spin-polarised): 36 s (bands at 13 k-points) and 56 s (bands at 61 k-points) on 16 vCPUs (AMD EPYC).", "Together these used 2.6 vCPU-hours."]}}